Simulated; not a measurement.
{"formula": "CuMn3O8", "space_group": "R-3m", "property": "lattice thermal conductivity", "of": {"temperature_K": 300}, "method": {"name": "harmonic phonons by finite displacements in r²SCAN+U+rVV10", "program": "Our DFT code for the forces and phonopy 4.13 for the interpolation, with our own scripts for the force constants and sums", "known_error": "In our tests of r²SCAN, 11 of 136 crystals with a measured structure had an imaginary mode, and in 7 crystals whose lowest mode was at 20i to 73i cm⁻¹, VASP's lay within 9 cm⁻¹ of it."}, "notes": ["The electrons are smeared by 0.15 eV, which weakens any anomaly that comes from the Fermi surface.", "r²SCAN can invent an imaginary mode in a magnetic metal: in our test it gave a stable ferromagnet (hcp Co) a large one, in two programs.", "The k-points can move a metal's low modes far: in our tests a denser mesh raised one by half in one metal, and made a large imaginary one real in another.", "Wavevectors q are in the reciprocal axes of the conventional cell.", "The remaining notes are on the crystal's structure and ground state.", "r²SCAN binds monovalent Cu in oxides too weakly against divalent Cu and the metal, by about 0.1 eV for each Cu atom in our test against measurement. So it makes Cu₂O unstable against CuO and Cu, though the real one is stable.", "r²SCAN+U+rVV10 can choose the wrong magnetic order, or give one to a crystal that really has none."], "caution": "Some of these results are doubtful; see the notes after them.", "values": {"conductivity_W_per_m_K": null}, "structure": {"cell": {"a": 5.726, "c": 13.124}, "sites": [["Cu", "3a", 0, 0, 0], ["Mn", "9e", 0.5, 0, 0], ["O", "6c", 0, 0, 0.261], ["O", "18h", 0.1648, 0.8352, 0.5944]], "relaxed_in": "r²SCAN+U+rVV10 (U = 1.7 eV on Mn)", "starting_structure": "a calculated one from the Alexandria database"}, "ground_state": {"method": "r²SCAN+U+rVV10", "program": "our DFT code", "energy_above_hull_meV_per_atom": 149, "magnetic_order": "ferrimagnetic", "kind_of_order_is_decided_in_this_method": false}, "notes_on_the_results": {"notes": ["No conductivity was calculated, since the Boltzmann equation needs every phonon to be real.", "The imaginary modes weren't calculated again with more k-points, although too few can make one where the bands are steep.", "There are imaginary modes at 2 of the 4 wavevectors that were calculated. The lowest calculated mode is 220i cm⁻¹ at q = (0, 1/2, 1). It has 83% of its kinetic energy on O and 17% on Mn, and moves the atoms mostly perpendicular to c. O moves furthest. So the crystal, as calculated, would distort at 0 K, unless zero-point motion prevents it. Heat can make such a structure stable, which harmonic phonons can't show.", "The remaining notes are on the crystal's structure and ground state.", "The magnetic order is undecided, since the lowest states are too close to rank with confidence.", "The crystal comes out as a metal with its U, which suits insulators: a U favours moments, and an order of charges or orbitals that would open a gap can be missed."]}, "run_times": {"this_property": ["Our DFT code, r²SCAN+U+rVV10 single point, 41 runs (spin-polarised): from 14 s (12 atoms, 8×8×8 k-mesh) to 1.9 min (24 atoms, 256 k-points) on 16 vCPUs (AMD EPYC), summing to 54 min.", "phonopy, phonon spectrum and thermal properties from given force constants (12 atoms): 1 s on 4 vCPUs (Intel Xeon).", "phonopy, phonon density of states from given force constants (12 atoms): 1 s on 4 vCPUs (Intel Xeon).", "Together these used 14 vCPU-hours."]}}